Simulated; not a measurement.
{"formula": "BaSr2MnBr8", "space_group": "P2/m", "property": "effective masses", "method": {"name": "r²SCAN+U+rVV10 without spin–orbit coupling or phonons, as the bare bands' conductivity masses, averaged over each edge's carriers at 300 K", "program": "The DFT code and BoltzTraP2 26.3.1", "known_error": "We have no test on magnets, whose masses depend strongly on the functional and the U."}, "notes": ["A carrier's mass is the harmonic mean over directions.", "The distance to the next band is the least at one k-point, among the states within 0.1 eV of the edge.", "A density-of-states mass is that of one band with both spins which would hold as many carriers.", "The moments are held in their order, which a real crystal may have lost at 300 K. Another order, even of nearly the same energy, can halve or double a heavy mass.", "These masses can depend strongly on the U, and with the same U two codes differed by a quarter in one of our tests. Real carriers in such a crystal may hop as small polarons, which are left out.", "Coordinates of k are in the reciprocal axes of the conventional cell.", "The remaining notes are on the crystal's structure and ground state.", "In our tests on five chlorides and bromides, the gap in r²SCAN with a U was up to 1.5 eV too narrow.", "r²SCAN+U+rVV10 can choose the wrong magnetic order, or give one to a crystal that really has none."], "caution": "The crystal's structure or ground state is in some doubt; see the notes after the results.", "values": {"electron_mass_mₑ": 0.45, "electron_masses_by_direction_mₑ": {"along b": 0.4, "at 12° from a": 0.46, "at 12° from the normal to the ab plane": 0.51}, "electron_density_of_states_mass_mₑ": 0.28, "effective_density_of_conduction_states_at_300_K_per_cm3": 3.7e+18, "conduction_bottom_at": "Γ", "distance_to_the_next_conduction_band_of_its_spin_eV": 1.0, "distance_to_the_conduction_bottom_of_the_other_spin_eV": 0.28, "hole_mass_mₑ": 2.9, "hole_masses_by_direction_mₑ": {"at 8° from [101]": 1.1, "at 6° from [10−1]": 14, "along b": 19}, "hole_density_of_states_mass_mₑ": 2.6, "effective_density_of_valence_states_at_300_K_per_cm3": 1.1e+20, "valence_top_at": "zone-boundary point k = (0, 0.5, 0)", "distance_to_the_next_valence_band_of_its_spin_eV": 0.06, "distance_to_the_valence_top_of_the_other_spin_eV": 0.22}, "structure": {"cell": {"a": 6.745, "b": 9.088, "c": 6.912, "beta": 90.21}, "sites": [["Ba", "1a", 0, 0, 0], ["Sr", "2l", 0.5, 0.2648, 0.5], ["Mn", "1b", 0, 0.5, 0], ["Br", "2m", 0.2558, 0, 0.6199], ["Br", "2n", 0.2316, 0.5, 0.6708], ["Br", "4o", 0.2378, 0.2866, 0.1423]], "relaxed_in": "r²SCAN+U+rVV10 (U = 1.7 eV on Mn)", "starting_structure": "a calculated one from the Alexandria database"}, "ground_state": {"method": "r²SCAN+U+rVV10", "program": "dft", "energy_above_hull_meV_per_atom": 91, "magnetic_order": "ferromagnetic", "kind_of_order_is_decided_in_this_method": false}, "notes_on_the_results": {"notes": ["The remaining notes are on the crystal's structure and ground state.", "The magnetic order is undecided, since the lowest states are too close to rank with confidence.", "The gap depends on the order: in r²SCAN+U+rVV10 and on the same k-points, another state, with opposed spins and no net moment, has a gap that is 0.27 eV wider."]}, "run_times": {"this_property": ["r²SCAN+U+rVV10 single point with band energies, 5 runs (12 atoms, 96 k-points, spin-polarised): from 17 s (bands at 192 k-points) to 82 s (bands at 320 k-points) on 16 vCPUs, summing to 4.4 min.", "BoltzTraP2, band interpolation and Boltzmann transport (12 atoms, 11 bands, 471 irreducible k-points): 6 s on 4 vCPUs (AMD EPYC).", "Together these used 71 vCPU-minutes."]}}